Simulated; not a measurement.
{"formula": "CaHfPt", "space_group": "P4/nmm", "property": "electric field gradients and quadrupole couplings", "method": {"name": "r²SCAN", "program": "dft", "known_error": "These runs use's own PAW data, which differ from the ground state's."}, "notes": ["The gradients are for atoms at rest. Vzz is the tensor's principal value of largest size. A coupling is the size of eQVzz/h, for the isotope's tabulated quadrupole moment Q (Stone, IAEA, INDC(NDS)-0833, 2021).", "Spin–orbit coupling is left out, which can move the gradients at and beside Hf and Pt. In our tests it moved some heavy elements' by next to nothing, and Bi's in Bi₂Se₃ by over half.", "We haven't compared a gradient at Pt with measurement, so the known error doesn't cover it."], "caution": "Some of these results are doubtful; see the notes after them.", "values": {"sites": {"Ca": {"Vzz_1e21_V_per_m2": -1.61, "asymmetry": 0.0, "isotope": "43Ca", "quadrupole_coupling_size_MHz": 1.58, "highest_NQR_line_MHz": 0.339}, "Hf": {"Vzz_1e21_V_per_m2": 13.7, "asymmetry": 0.0, "isotope": "177Hf", "quadrupole_coupling_size_MHz": 1115, "highest_NQR_line_MHz": 239}, "Pt": {"Vzz_1e21_V_per_m2": -16.0, "asymmetry": 0.0, "Vzz_axis": "along c"}}}, "structure": {"origin_choice": 2, "cell": {"a": 4.632, "c": 7.025}, "sites": [["Ca", "2c", 0.25, 0.25, 0.3726], ["Hf", "2a", 0.75, 0.25, 0], ["Pt", "2c", 0.25, 0.25, 0.8122]], "relaxed_in": "r²SCAN", "starting_structure": "a calculated one from the Alexandria database"}, "ground_state": {"method": "r²SCAN", "program": "dft", "energy_above_hull_meV_per_atom": 8, "magnetic_order": "none"}, "notes_on_the_results": {"notes": ["By Löwdin's projections in the DFT code, Pt's d orbitals hold 8.89 electrons, and dxy + dx²−y² − (dxz + dyz)/2 − dz² is −0.09, with z along the axis of Vzz. These counts move charge from anions to cations, so they compare only between sites with like neighbours, and to about 0.03 electron. A positive imbalance makes Vzz more positive, but uneven p orbitals, which aren't counted, often outweigh it.", "The gradient at Pt is what is left of large parts that cancel.", "At Ca and Hf, a coarser mesh of k-points may change the gradient by up to a quarter, or by 0.04 × 10²¹ V/m² where it is small."]}, "run_times": {"this_property": ["r²SCAN single point with electric field gradients (6 atoms, 2,592 k-points): 72 s on 4 vCPUs (Intel Xeon).", "r²SCAN single point with electric field gradients on a coarser k-mesh as a check (6 atoms, 1,176 k-points): 64 s on 4 vCPUs (Intel Xeon).", "r²SCAN single point (6 atoms, 576 k-points): 19 s on 4 vCPUs (AMD EPYC).", "Together these used 10 vCPU-minutes."]}}